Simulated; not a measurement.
{"formula": "Pt3Bi2Se2", "space_group": "I2_13", "property": "electron–phonon coupling and superconductivity", "method": {"name": "An attempt at harmonic phonons and their coupling to the electrons by linear response in PBEsol, with spin–orbit coupling", "program": "dft", "known_error": "In our tests on 11 heavy superconductors it gave 0.4 to 3.4 times the measured transition temperatures, and typically 0.8 times."}, "notes": ["The second relaxation has no spin–orbit coupling.", "It's in PBEsol since we don't run r²SCAN's linear response with spin–orbit coupling."], "caution": "The crystal's structure or ground state is in some doubt; see the notes after the results.", "values": {"electron_phonon_coupling_lambda": null, "superconducting_temperature_K": null}, "structure": {"cell": {"a": 8.608}, "sites": [["Pt", "12b", 0.2969, 0, 0.25], ["Bi", "8a", 0.0173, 0.0173, 0.0173], ["Se", "8a", 0.2821, 0.2821, 0.2821]], "relaxed_in": "r²SCAN", "starting_structure": "a calculated one from the Materials Project"}, "ground_state": {"method": "r²SCAN", "program": "dft", "energy_above_hull_meV_per_atom": 22, "magnetic_order": "none"}, "notes_on_the_results": {"notes": ["No value is given. In PBEsol it has an imaginary harmonic phonon, of 2.5i meV at q = (1, 0, 0) in the reciprocal axes of the cell that is given. The crystal may distort, or be held by its atoms' own motion, or the functional may be wrong. A mode this small can also come from too few k-points. In that phonon, Se has 60% of the atoms' mean square displacement and Pt 38%. Of the mean square motion between Se and its nearest neighbours (Pt), nearly all is across the bonds. For the linear response, the crystal was first relaxed again in PBEsol, where its volume is 3.1% smaller.", "The remaining notes are on the crystal's structure and ground state.", "Learned potentials relaxed some other structures of this formula and put them higher, and DFT didn't calculate them, so one may still be lower."]}, "run_times": {"this_property": ["PBEsol single point, 2 runs (14 atoms): 8 s (3×3×3 k-mesh) and 19 s (256 k-points) on 4 vCPUs (AMD EPYC).", "PBEsol relaxation (14 atoms, 5×5×5 k-mesh, 6 steps): 24 s on 4 vCPUs (AMD EPYC).", "PBEsol+SOC DFPT electron–phonon coupling with its ground state, Boltzmann resistivity and Eliashberg equations, stopped early after an imaginary phonon (14 atoms, 4×4×4 k-mesh, 2×2×2 q-mesh): 22 min on 60 vCPUs (Intel Xeon).", "Together these used 22 vCPU-hours."]}}